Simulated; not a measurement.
{"film": "amorphous InGaZnO₄", "defect": "one added H", "method": "Plane-wave PAW DFT in VASP 6.6.1, with the potentials In_d, Ga_d_GW, Zn, O and H, at 450 eV, in a periodic amorphous cell of about 72 metal atoms, made self-consistent at the one k-point (¼, ¼, ¼). Each run begins with a rough one in PBEsol, which in a charged cell gives a BRMIX warning, as it starts from neutral atoms. Every run is a single point at a structure that r²SCAN relaxed in our DFT code, in a cell that a learned potential had quenched. A defect's structure is a minimum from a search about one site. It needn't be the lowest there, nor its charge the stable one. The cell has one defect for about 100 O, and a uniform background cancels any charge. Its O are matched to the perfect film's by the least movement, which also names any vacant site, and a distance from the defect is from the nearest of that site and its H. r²SCAN and LAK are meta-GGAs, and HSE06 is a screened hybrid. A quadrupole coupling, as NMR sees it, is C_Q = eQV_zz/h, where V_zz is the largest principal value in size of the electric field gradient at the nucleus, with the atoms at rest and no spin. η is that tensor's asymmetry, from 0 to 1, and near 1 the sign of C_Q means little. Q is 2.85783 for ²H, −25.58 for ¹⁷O, 772 for ¹¹⁵In, 107 for ⁷¹Ga and 122 for ⁶⁷Zn, in mb (Pyykkö, Mol. Phys. 116, 1328, 2018), the last good to 8%. The cores are frozen, so their polarisation is left out. The atoms described are any H, any hydroxyl's O, the nearest metal to any H on metal and, where electrons are trapped, the nearby metal or pair of metals whose spheres gain most s electrons in r²SCAN. Beside an H, those must also match the metals that hold the electrons in our DFT code. If that leaves no O or no metal, the most changed one is added, which is that within 4 Å whose 1s level the defect moves most, up or down. In, Ga and Zn count as bonded to O within 2.65, 2.35 and 2.5 Å, and to H within 2.45, 2.2 and 2.25, and H to O within 1.3.", "film's_making": "The film is modelled by 8 cubic, periodic and stoichiometric cells of 168 atoms, with no surface and no hydrogen of their own. A learned potential cooled each from a melt, at 10 K/ps from 1,900 to 700 K, at no pressure. r²SCAN relaxed the cells to zero pressure, though a cube keeps a shear stress of about 1 GPa, and aged them: it put a vacancy (neutral, and +2) or a proton at each O, or a hydride beside each metal atom, relaxed, undid that and relaxed again, and kept any form that was over 0.04 eV lower with no O–O or metal–metal bond. A wider search can still find lower ones. A sputtered or ALD film isn't made so, and its structure may differ.", "known_errors": "Against PySCF's r²SCAN with all electrons in 11 small molecules, the gradients at In, Ga and Zn were on average 10 to 12% too small with the usual potentials, and 2 to 4% with semicore ones, which free the next s and p shells. With either they were about 4% too small at O, and 3% too large at H. In four cells of amorphous InGaZnO₄, semicore potentials raised In's by 10%, Ga's by 9% and Zn's by 4%. No value here is corrected for that. In five defects' cells with the usual potentials, a cutoff of 600 eV or four k-points moved an element's in r²SCAN by under 1% on average. No larger cell was tried, and no second code has repeated a film.", "lab_check": "Against seven measured couplings of Zn, Ga and O in crystalline oxides and hydroxides, r²SCAN's median miss was 20%, which misses our bar of 15%, LAK's 20% and HSE06's 18%. r²SCAN's were 20 to 26% too small at three Ga, 43% at the one Zn, and up to 17% too large at three O. With semicore potentials, which we tried afterwards, its median miss was 18%. We found none at In or H, or in a film.", "series": "Quadrupole couplings: added H atoms in amorphous InGaZnO₄", "cell": {"name": "cell 5, site 96", "atoms_with_no_defect": "In24 Ga24 Zn24 O96", "side_Å": 12.84, "film's_density_g/cm³": 5.84}, "charge": "+1", "hydrogen_is": "a hydroxyl", "atoms_within_4_Å_of_the_defect_or_described_below,_by_their_numbers_in_this_cell,_xyz_in_Å": "H 168: 0.00 0.00 0.00; O 75: -0.29 0.91 -0.22; O 107: 1.35 -1.23 0.31; Ga 27: 0.93 1.88 0.86; Ga 45: 1.69 -0.85 -1.50; Zn 67: -1.89 0.99 -1.47; Zn 49: 0.04 -2.19 1.40; O 141: -1.41 -0.69 2.11; O 108: 0.23 -1.33 -2.49; O 165: 1.18 1.03 2.43; Ga 29: -2.69 -0.75 0.82; O 91: -2.27 -1.81 -0.64; O 105: 2.27 0.80 -2.03; Zn 62: -0.62 0.77 3.16; O 162: -3.29 0.78 0.05; Zn 50: -0.88 -2.85 -1.71; O 96: 2.45 2.55 0.10; O 126: 0.07 3.43 1.34; O 74: 0.16 -3.69 -0.31; O 121: -1.59 2.88 -1.89; Zn 59: 2.08 -3.28 -0.15; In 14: 2.16 -0.55 3.29", "about_this_form": ["A wider search in r²SCAN has since found a lower form at this site and charge."], "nuclei": [{"nucleus": "²H of atom 168", "is": "a hydroxyl's H", "neighbours_(and_how_many_O_each_metal_has)": "nearest O at 0.984 and 1.85 Å; its O has Ga at 1.89 Å (4 O), Zn at 2.03 Å (4 O)", "C_Q_MHz": {"r²SCAN": 0.235, "LAK": 0.234, "HSE06": 0.236}, "η": {"r²SCAN": 0.08, "LAK": 0.07, "HSE06": 0.08}}, {"nucleus": "¹⁷O of atom 75", "is": "a hydroxyl's O", "neighbours_(and_how_many_O_each_metal_has)": "Ga at 1.89 Å (4 O), Zn at 2.03 Å (4 O); H at 0.984 Å", "from_the_defect_Å": 0.98, "in_the_perfect_film": "Ga at 1.85 Å (4 O), Ga at 1.94 Å (4 O), Zn at 1.96 Å (4 O)", "moved_from_there_Å": 0.29, "in_the_perfect_film_in_r²SCAN": {"C_Q_MHz": 5.91, "η": 0.65}, "C_Q_MHz": {"r²SCAN": 7.53, "LAK": 7.34, "HSE06": 7.65}, "η": {"r²SCAN": 0.38, "LAK": 0.48, "HSE06": 0.37}}, {"nucleus": "⁶⁷Zn of atom 59", "is": "the most changed metal within 4 Å", "neighbours": "O at 1.97, 1.99, 2.02, 2.23 and 2.33 Å; nearest metal Zn at 2.78 Å", "from_the_defect_Å": 3.89, "in_the_perfect_film": "O at 1.92, 1.99, 2.03 and 2.07 Å; nearest metal Zn at 2.78 Å", "moved_from_there_Å": 0.13, "in_the_perfect_film_in_r²SCAN": {"C_Q_MHz": -16.1, "η": 0.63}, "C_Q_MHz": {"r²SCAN": 17.7, "LAK": 18.2, "HSE06": 18.3}, "η": {"r²SCAN": 0.05, "LAK": 0.04, "HSE06": 0.04}}], "other_atoms_within_4_Å": {"columns": "the atom (and its neighbours), its distance from the defect in Å, C_Q in MHz in the perfect film in r²SCAN, the same here in r²SCAN, LAK and HSE06, and η here in r²SCAN", "rows": ["O 107 (GaZn2) 1.85 -4.40 -4.75 -4.49 -4.90 0.38", "Ga 27 (4 O) 2.27 10.6 -11.1 -11.3 -11.4 0.46", "Ga 45 (4 O) 2.41 19.2 17.0 17.1 17.7 0.36", "Zn 67 (4 O) 2.58 -18.4 18.9 19.3 19.4 0.91", "Zn 49 (5 O) 2.60 -31.5 -29.3 -29.9 -30.3 0.35", "O 141 (GaZn3) 2.62 -2.36 -2.51 -2.35 -2.63 0.57", "O 108 (InGaZn) 2.83 -4.53 3.99 3.67 4.19 0.73", "O 165 (InGaZn) 2.89 4.67 4.74 4.46 4.93 0.86", "Ga 29 (4 O) 2.92 16.8 15.1 15.1 15.7 0.62", "O 91 (InGaZn2) 2.97 -2.50 -2.46 -2.35 -2.55 0.70", "O 105 (Ga2Zn) 3.15 -5.67 -5.72 -5.41 -5.93 0.75", "Zn 62 (4 O) 3.31 -13.5 -13.4 -13.5 -14.0 0.59", "O 162 (InGa2Zn, was Ga2Zn) 3.39 3.40 2.87 2.68 2.99 0.65", "Zn 50 (5 O) 3.44 -13.2 -12.4 -12.6 -12.8 0.40", "O 96 (InGa2Zn) 3.54 -3.31 -3.48 -3.35 -3.58 0.56", "O 126 (In2Ga) 3.69 5.09 5.13 4.80 5.33 0.35", "O 74 (InZn3) 3.71 2.93 2.72 2.52 2.87 0.27", "O 121 (In2Zn) 3.80 3.18 3.53 3.12 3.80 0.39", "In 14 (5 O) 3.97 -254 -235 -234 -248 0.67"]}, "run_times": ["r²SCAN ground state, with core levels and field gradients, in VASP, 2 runs (168 to 169 atoms): 502 to 1,062 s each on 16 vCPUs (AMD EPYC).", "LAK ground state, with core levels and field gradients, in VASP (169 atoms): 969 s on 16 vCPUs (AMD EPYC).", "HSE06 ground state, with core levels and field gradients, in VASP (169 atoms): 3,443 s on 16 vCPUs (Intel Xeon)."]}